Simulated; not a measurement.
{"formula": "Rb2MgH4", "space_group": "Pnma", "property": "large polarons", "method": {"name": "r²SCAN, by Fröhlich's model and Feynman's solution of it, from the band masses, the Born charges and the vibrations at Γ", "program": "dft", "known_error": "In our tests on six simple semiconductors and halides, the electrons' coupling lay within 20% of the value that follows from measurements in five (listed by Devreese, arXiv:cond-mat/0004497) and was half of it in CuCl (whose measured phonon we took from memory), and holes, edges of d or f bands and compounds of Pb, Bi or Po weren't tested."}, "notes": ["Masses are in electron masses, at the polar phonons' energy from each band edge, and α is the Fröhlich coupling. The model leaves out short-range forces, which can trap a carrier whatever its α.", "Here k is in the reciprocal vectors of the cell that is given.", "The remaining notes are on the crystal's structure and ground state.", "The gap in r²SCAN is typically 20 to 30% too narrow, by our tests."], "caution": "Some of these results are doubtful; see the notes after them.", "values": {"electron_frohlich_coupling": null, "electron_polaron_binding_meV": null, "electron_polaron_mass_m_e": null, "hole_frohlich_coupling": 7.85, "hole_polaron_binding_meV": null, "hole_polaron_mass_m_e": null, "mean_longitudinal_polar_phonon_meV": 54}, "structure": {"cell": {"a": 8.136, "b": 6.319, "c": 11.138}, "sites": [["Rb", "4c", 0.009, 0.25, 0.1979], ["Rb", "4c", 0.3462, 0.25, 0.9151], ["Mg", "4c", 0.2762, 0.25, 0.5794], ["H", "4c", 0.188, 0.25, 0.4259], ["H", "4c", 0.5013, 0.25, 0.5801], ["H", "8d", 0.1935, 0.0126, 0.6534]], "relaxed_in": "r²SCAN", "starting_structure": "a calculated one from the Materials Project"}, "ground_state": {"method": "r²SCAN", "program": "dft", "energy_above_hull_meV_per_atom": 27, "magnetic_order": "none"}, "notes_on_the_results": {"notes": ["ε∞ is 2.67 and ε₀ is too large to be sure of, and 1/ε∞ − 1/ε₀, as a mean over directions, is 0.284. The longitudinal polar modes that screen most lie between 15 and 163 meV. One mean stands for them only roughly.", "Electrons, at the zone-boundary point k = (0, 0.5, 0.5): the conductivity mass is 0.66, and α uses ⟨√m⟩² = 0.76, over 2 bands. Summed over the polar modes, α is 4.37, and with a mean phonon of 53 meV the length √(ħ/2mω) is 9.7 Å. The polaron is bound by 249 meV, and its mass is 1.9. The bands' mixing, which is left out, would make the polaron heavier. By direction and band, the masses run from about 0.52 to 2.7 or more, so one mass stands for them only roughly. None of these numbers for the electrons counts as a value, since in r²SCAN another valley at a point near k = (0, 0.31, 0), or a flat stretch of the band, lies within 0.05 eV of their edge, and the model leaves that out.", "Holes, at a point near k = (0, 0.23, 0): the conductivity mass is 2.2, and α uses ⟨√m⟩² = 2.5. Summed over the polar modes, α is 7.85, and with a mean phonon of 53 meV the length √(ħ/2mω) is 5.4 Å. The polaron is bound by 505 meV, and its mass is 150. With the band's anisotropy, the coupling is taken to add to the polaron's mass as α = 9.10 would in a round band. By direction and band, the masses run from about 1.4 to 6.4 or more, so one mass stands for them only roughly. The polaron's binding and mass count as no value, since so strongly coupled a carrier may well trap itself and hop, which a large polaron's model doesn't describe.", "The lowest vibration at Γ, at 23 cm⁻¹, is too near zero to tell whether the crystal would distort.", "The remaining notes are on the crystal's structure and ground state.", "The crystal lies 27 meV per atom above another structure of this formula, one built by analogy in space group I4/mmm."]}, "run_times": {"this_property": ["r²SCAN DFPT Γ-point phonons, permittivity and Born charges with their ground state (28 atoms, 16 k-points, further k-points of its own for the field's response): 49 s on 16 vCPUs (Intel Xeon).", "r²SCAN single point with band energies, 2 runs (28 atoms, 16 k-points): 24 s (bands at 98 k-points) and 25 s (bands at 56 k-points) on 16 vCPUs (Intel Xeon).", "r²SCAN single point with band energies, 2 runs (28 atoms, 16 k-points, bands at 7 k-points): 14 s each on 4 vCPUs.", "Together these used 28 vCPU-minutes."]}}